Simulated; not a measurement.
{"layers_of": "Ta", "formula": "Ta", "series": "Only the coverage changes.", "face": "TaSi₂(10-12)", "about": "Part of a network of reactions for the thermal atomic layer deposition of TaSi2 on itself. The slab was cut from the crystal at rev-vdW-DF2's lattice (a = 4.800, c = 6.586 Å), and is 7.6 Å thick, with its lowest 52% of atoms held and Si outermost. In rev-vdW-DF2 it had the lowest surface energy of 24 endings of 6 low-index faces that aren't polar, each in its smallest cell, at chemical potentials midway between those of the film's equilibria with its two neighbouring solids. In rev-vdW-DF2's tests of this slab with Cl, CO and an adatom, a finer k-mesh than the energies' moved an energy of adsorption by up to 0.009 eV (0.6%), a wider cell (where the site was the same) by 0.01 eV (0.7%), and more held layers by 0.06 eV (3.8%), where the percentages are of those energies' mean size.", "method": "Plane-wave PAW DFT in our DFT code. rev-vdW-DF2 made the structures and vibrations, from starts that learned potentials proposed, and r²SCAN+rVV10, optB88-vdW and RPBE are single points on those structures. optB88-vdW is close kin to rev-vdW-DF2, so their agreement shows little. RPBE has no dispersion, so it binds large fragments too weakly, to the slab and to each other. A star marks what is adsorbed. Energies are electronic, with no zero-point energy unless they say so. PET-MAD ran with D3 dispersion. The slab is Ta27Si60, with its lowest 45 atoms held, in a cell of 1.53 nm² by 25 Å, with a dipole correction. Its k-mesh is 2×2 shifted for structures and 3×3 shifted for energies, which are extrapolated from a Gaussian smearing of 0.2 eV. Each energy had a search for lower electronic states. rev-vdW-DF2's also tested for a magnet, and the other methods have spin only where it found one. Each layer is the lowest that was found with every copy whole and touching the slab, and with no atom of the slab over about 1.8 Å from its site. It has to repeat with the cell, so an order that doesn't fit is missed. Copies may not come within bonding distance, of about 1.25 single bonds, except by metal, Si or B atoms, or as bare P. Nothing here tests a layer against breaking up, or against a compound of the film.", "known_errors": ["Against 9 binding energies of H, O and small molecules on Ru, Rh and Ir, derived from measurements, the mean absolute error was 0.33 eV (29% of the mean size) in rev-vdW-DF2, 0.49 (43%) in r²SCAN+rVV10, 0.33 (29%) in optB88-vdW and 0.29 (25%) in RPBE. In rev-vdW-DF2, all of them were too strong. RPBE's error is mostly that of NH₃ and two alkanes, which it binds too weakly or not at all. In rev-vdW-DF2, 7 differences between them of over 0.2 eV (0.61 on average) were 25% off, and 100% had the right sign. So rev-vdW-DF2 missed our pass mark (0.2 eV and 25%, with differences under 50% off and 85% right in sign). Trends between faces are barely tested. No measured case had a halogen, a precursor or a large ligand, or was on Mo or a compound.", "Against the 7 densest layers seen in vacuum on Ru and Rh, the mean absolute error was 0.10 of a layer (17% of the mean size) in rev-vdW-DF2, 0.14 (23%) in r²SCAN+rVV10, 0.10 (17%) in optB88-vdW and 0.08 (14%) in RPBE. Ours end where one more molecule binds by under 30 kT, partly at assumed temperatures, and Cl's and Br's were 56% and 31% too dense in rev-vdW-DF2, though slow sticking may limit the measured ones. Against 2 measured falls of binding with coverage on Ru, the mean absolute error was 0.18 eV (41% of the mean size) in rev-vdW-DF2, 0.15 (34%) in r²SCAN+rVV10, 0.18 (40%) in optB88-vdW and 0.07 (16%) in RPBE. So rev-vdW-DF2 met our pass mark (20% in the layers, and 0.2 eV and 50% in the falls). No measured case was of a large ligand, or on Mo or a compound.", "For 42 random fragments and faces, a search twice as long from another seed differed by 0.010 eV a copy on average over 216 counts (4% of their mean change with coverage), and 0.24 at worst, where no atom of the slab had moved by over 0.8 Å. Where one had, it was 0.037 eV a copy on average over 69 counts (11% of their mean change with coverage), and 0.23 at worst.", "In 54 random cases with no spin in the narrower cells, VASP's r²SCAN+rVV10 gave the changes in a copy's mean energy with coverage within 0.011 eV of this program's on average (2.4% of their mean size), and 0.05 eV at worst."], "search": "At each count the learned potential PET-MAD began 64 to 80 relaxations, of ordered and random arrangements and of changes to the lowest. Another learned potential also ranked the lowest, with short anneals. DFT relaxed up to 4 of each count, and a lower one may exist.", "reaction": "Ta(solid) → Ta*", "how_to_read": "A further copy's energy is the mean for those added since the row before. Structures have z from the clean slab's highest atom. Only the last listed copy vibrates, with everything else still, and it needn't be a typical one.", "clean_face_in_rev-vdW-DF2": {"sides_Å": [[14.3, 0.0], [-4.64, 10.68]], "repeats_of_its_smallest_cell": 3, "work_function_eV": 4.94, "highest_atoms_Å": "Si 5.92 6.02 -2.36; Si 2.70 2.46 -2.36; Si 9.14 9.58 -2.36; Si 8.87 4.92 -1.91; Si 5.65 1.36 -1.91; Si -2.21 8.48 -1.91; Si 10.40 1.93 -1.41; Si 2.54 9.04 -1.41; Si -0.68 5.49 -1.41; Ta 6.73 8.53 -1.60; Ta 3.51 4.97 -1.60; Ta 0.29 1.41 -1.60; Ta 6.55 3.79 -1.23; Ta 3.32 0.23 -1.23; Ta 9.77 7.35 -1.23; Ta 7.91 0.91 -0.78; Ta 0.05 8.03 -0.78; Ta 11.13 4.47 -0.78; Si 12.21 0.26 -0.68; Si 4.35 7.38 -0.68; Si 1.12 3.83 -0.68; Si 7.38 6.23 -0.38; Si 4.16 2.67 -0.38; Si -3.71 9.79 -0.38; Si 4.90 9.77 -0.04; Si 1.68 6.21 -0.05; Si 12.76 2.65 -0.04; Si 8.87 3.31 0.00; Si 1.00 10.43 0.00; Si -2.22 6.87 0.00"}, "layers": [{"copies": 1, "per_nm²": 0.7, "each_further_copy_eV": {"rev-vdW-DF2": 0.92, "r²SCAN+rVV10": 0.87, "optB88-vdW": 0.95, "RPBE": 0.74, "range": "0.21 eV, 24% of their mean size (0.08 eV without RPBE)", "signs": "agree"}, "in_rev-vdW-DF2": {"copies_by_their_bonds": {"Ta to 5 Si and 2 Ta": 1}, "bonds_to_the_slab_Å": {"Ta–Si": "2.44 to 2.70", "Ta–Ta": "3.00 to 3.16"}, "mean_bader_charge_e": 0.6, "work_function_eV": 4.57, "largest_move_of_a_slab_atom_Å": 0.3, "the_last_copy's_wavenumbers_cm-1": "89 136 158", "structure_Å": "Ta 2.62 8.83 0.74"}}, {"copies": 3, "per_nm²": 2.0, "each_further_copy_eV": {"rev-vdW-DF2": 0.71, "r²SCAN+rVV10": 0.67, "optB88-vdW": 0.71, "RPBE": 0.56, "range": "0.15 eV, 23% of their mean size (0.04 eV without RPBE)", "signs": "agree"}, "mean_of_all_copies_eV": {"rev-vdW-DF2": 0.78, "r²SCAN+rVV10": 0.73, "optB88-vdW": 0.79, "RPBE": 0.62}, "in_rev-vdW-DF2": {"copies_by_their_bonds": {"Ta to 5 Si and 2 Ta": 3}, "bonds_to_the_slab_Å": {"Ta–Si": "2.46 to 2.72", "Ta–Ta": "3.13 to 3.16"}, "to_the_nearest_other_copy_Å": "4.80", "mean_bader_charge_e": 0.65, "work_function_eV": 4.2, "largest_move_of_a_slab_atom_Å": 0.36, "the_last_copy's_wavenumbers_cm-1": "91 135 157", "structure_Å": "Ta -0.53 5.29 0.78; Ta 10.55 1.74 0.78; Ta 2.69 8.85 0.78"}}, {"copies": 6, "per_nm²": 3.9, "mean_of_all_copies_eV": {"rev-vdW-DF2": 0.55, "r²SCAN+rVV10": 0.54, "optB88-vdW": 0.52, "RPBE": 0.45}, "in_rev-vdW-DF2": {"copies_by_their_bonds": {"Ta to 5 Si and 2 Ta": 3, "Ta to 3 Si and 3 Ta": 1, "Ta to 4 Si and 2 Ta": 1, "Ta to 4 Si and 3 Ta": 1}, "bonds_to_the_slab_Å": {"Ta–Si": "2.44 to 3.02", "Ta–Ta": "2.58 to 3.19"}, "to_the_nearest_other_copy_Å": "3.22 to 4.65", "contacts_of_bonding_length_between_copies": {"Ta–Ta": 2}, "mean_bader_charge_e": 0.61, "work_function_eV": 4.17, "largest_move_of_a_slab_atom_Å": 1.58, "the_last_copy_is_bonded": "Ta to 5 Si and 2 Ta", "the_last_copy's_wavenumbers_cm-1": "87 132 158", "structure_Å": "Ta 5.71 1.31 0.53; Ta 4.48 5.28 0.72; Ta -2.16 8.45 0.55; Ta 2.62 9.18 0.79; Ta -0.70 5.52 0.80; Ta 10.57 1.78 0.77"}}, {"copies": 9, "per_nm²": 5.9, "mean_of_all_copies_eV": {"rev-vdW-DF2": 0.4, "r²SCAN+rVV10": 0.39, "optB88-vdW": 0.37, "RPBE": 0.33}, "in_rev-vdW-DF2": {"copies_by_their_bonds": {"Ta to 4 Si and 3 Ta": 3, "Ta to 4 Si and 2 Ta": 3, "Ta to 5 Si and 2 Ta": 3}, "bonds_to_the_slab_Å": {"Ta–Si": "2.45 to 2.85", "Ta–Ta": "2.60 to 3.09"}, "to_the_nearest_other_copy_Å": "3.46 to 3.96", "contacts_of_bonding_length_between_copies": {"Ta–Ta": 3}, "mean_bader_charge_e": 0.6, "work_function_eV": 4.14, "largest_move_of_a_slab_atom_Å": 1.58, "the_last_copy_is_bonded": "Ta to 5 Si and 2 Ta", "the_last_copy's_wavenumbers_cm-1": "83 109 158", "structure_Å": "Ta -2.24 8.53 0.54; Ta 4.50 5.20 0.74; Ta -0.64 5.47 0.80; Ta 2.58 9.03 0.80; Ta 1.27 1.65 0.74; Ta 5.62 1.41 0.54; Ta 8.84 4.97 0.54; Ta 7.72 8.76 0.74; Ta 10.44 1.91 0.80"}}, {"copies": 12, "per_nm²": 7.9, "mean_of_all_copies_eV": {"rev-vdW-DF2": 0.52, "r²SCAN+rVV10": 0.54, "optB88-vdW": 0.53, "RPBE": 0.46}, "in_rev-vdW-DF2": {"copies_by_their_bonds": {"Ta to 3 Si and 2 Ta": 3, "Ta to 3 Si and 1 Ta": 3, "Ta to 5 Si and 2 Ta": 3, "Ta to 1 Si": 3}, "bonds_to_the_slab_Å": {"Ta–Si": "2.53 to 2.79", "Ta–Ta": "2.79 to 3.39"}, "to_the_nearest_other_copy_Å": "2.71 to 2.82", "contacts_of_bonding_length_between_copies": {"Ta–Ta": 21}, "mean_bader_charge_e": 0.33, "work_function_eV": 4.01, "largest_move_of_a_slab_atom_Å": 0.53, "the_last_copy_is_bonded": "Ta to 1 Si", "the_last_copy's_wavenumbers_cm-1": "99 108 133", "structure_Å": "Ta 1.74 1.66 0.73; Ta 4.97 5.22 0.73; Ta 8.19 8.77 0.73; Ta 5.59 7.84 1.36; Ta -5.50 11.40 1.36; Ta 2.37 4.28 1.36; Ta 10.73 1.82 0.91; Ta -0.36 5.38 0.91; Ta 2.86 8.94 0.91; Ta 6.59 10.17 2.42; Ta 14.45 3.06 2.42; Ta 3.37 6.62 2.42"}}, {"copies": 15, "per_nm²": 9.8, "mean_of_all_copies_eV": {"rev-vdW-DF2": 0.59, "r²SCAN+rVV10": 0.59, "optB88-vdW": 0.55, "RPBE": 0.53}, "in_rev-vdW-DF2": {"copies_by_their_bonds": {"Ta to 2 Si and 1 Ta": 3, "Ta to 3 Si and 1 Ta": 3, "Ta to 5 Si and 2 Ta": 3, "Ta to 4 Si and 3 Ta": 3, "Ta to 4 Si and 2 Ta": 3}, "bonds_to_the_slab_Å": {"Ta–Si": "2.53 to 3.04", "Ta–Ta": "2.64 to 3.61"}, "to_the_nearest_other_copy_Å": "2.77 to 2.85", "contacts_of_bonding_length_between_copies": {"Ta–Ta": 21}, "mean_bader_charge_e": 0.46, "work_function_eV": 4.0, "largest_move_of_a_slab_atom_Å": 1.61, "the_last_copy_is_bonded": "Ta to 4 Si and 2 Ta", "the_last_copy's_wavenumbers_cm-1": "96 124 140", "structure_Å": "Ta -4.66 8.06 1.85; Ta 6.43 4.51 1.85; Ta 3.21 0.95 1.85; Ta -0.60 7.78 1.92; Ta 10.48 4.22 1.92; Ta 2.62 11.34 1.92; Ta -0.76 5.10 0.97; Ta 10.33 1.54 0.97; Ta 2.47 8.66 0.97; Ta -2.53 9.37 0.59; Ta 8.56 5.81 0.59; Ta 5.34 2.26 0.59; Ta 0.69 1.64 0.92; Ta 7.13 8.76 0.92; Ta 3.91 5.20 0.92"}}, {"copies": 24, "per_nm²": 15.7, "mean_of_all_copies_eV": {"rev-vdW-DF2": 0.38, "r²SCAN+rVV10": 0.38, "optB88-vdW": 0.38, "RPBE": 0.33}, "in_rev-vdW-DF2": {"copies_by_their_bonds": {"Ta to 1 Si": 6, "Ta to 3 Si and 2 Ta": 3, "Ta to 5 Si and 2 Ta": 3, "Ta to 2 Si": 3, "Ta to 4 Si and 3 Ta": 3, "Ta to 4 Si and 1 Ta": 3, "Ta to 2 Si and 1 Ta": 3}, "bonds_to_the_slab_Å": {"Ta–Si": "2.48 to 3.12", "Ta–Ta": "2.76 to 3.62"}, "to_the_nearest_other_copy_Å": "2.72 to 2.87", "contacts_of_bonding_length_between_copies": {"Ta–Ta": 72}, "mean_bader_charge_e": 0.28, "work_function_eV": 4.39, "largest_move_of_a_slab_atom_Å": 1.51, "the_last_copy_is_bonded": "Ta to 2 Si and 1 Ta", "the_last_copy's_wavenumbers_cm-1": "108 118 139", "structure_Å": "Ta 4.64 4.49 1.12; Ta 1.42 0.93 1.12; Ta 7.87 8.04 1.12; Ta -0.63 5.64 0.96; Ta 10.45 2.08 0.96; Ta 2.59 9.20 0.96; Ta -4.14 9.00 2.35; Ta 6.95 5.44 2.35; Ta 3.73 1.88 2.35; Ta 3.02 -0.88 3.14; Ta 9.46 6.24 3.14; Ta 6.24 2.68 3.14; Ta 8.97 5.02 0.58; Ta 5.75 1.46 0.58; Ta -2.11 8.58 0.58; Ta 5.06 7.45 1.54; Ta 1.84 3.89 1.54; Ta 12.93 0.33 1.54; Ta 1.13 10.58 3.14; Ta -2.09 7.03 3.14; Ta 8.99 3.47 3.14; Ta 8.28 0.74 2.32; Ta 0.42 7.86 2.32; Ta 11.50 4.30 2.32"}}, {"copies": 26, "per_nm²": 17.0, "mean_of_all_copies_eV": {"rev-vdW-DF2": 0.35, "r²SCAN+rVV10": 0.36, "optB88-vdW": 0.36, "RPBE": 0.31}, "in_rev-vdW-DF2": {"copies_by_their_bonds": {"Ta to 1 Si": 9, "Ta to 2 Si and 1 Ta": 4, "Ta to 5 Si and 2 Ta": 3, "Ta to 4 Si and 3 Ta": 3, "Ta to 3 Si and 1 Ta": 3, "Ta to 3 Si and 2 Ta": 2, "Ta to 4 Si": 1, "Ta to 4 Si and 2 Ta": 1}, "bonds_to_the_slab_Å": {"Ta–Si": "2.42 to 3.17", "Ta–Ta": "2.71 to 3.42"}, "to_the_nearest_other_copy_Å": "2.67 to 2.83", "contacts_of_bonding_length_between_copies": {"Ta–Ta": 82}, "mean_bader_charge_e": 0.27, "work_function_eV": 4.29, "largest_move_of_a_slab_atom_Å": 1.75, "the_last_copy_is_bonded": "Ta to 3 Si and 1 Ta", "the_last_copy's_wavenumbers_cm-1": "100 122 154", "structure_Å": "Ta 7.00 5.84 2.66; Ta 8.56 7.85 1.15; Ta 5.27 3.99 1.29; Ta 2.58 9.01 0.95; Ta 8.30 0.57 2.28; Ta 8.75 4.90 0.62; Ta 10.29 2.03 0.87; Ta 12.66 0.14 1.42; Ta 2.20 4.21 1.59; Ta 9.60 6.35 3.23; Ta 0.59 7.46 2.33; Ta 1.26 10.27 3.19; Ta 6.14 2.27 3.20; Ta -3.89 9.85 2.57; Ta 5.69 1.11 0.57; Ta 8.70 3.56 3.11; Ta -0.70 5.41 0.90; Ta -2.28 8.45 0.83; Ta -1.36 9.24 3.42; Ta 11.31 4.08 2.37; Ta 3.51 1.15 2.19; Ta 1.00 1.66 1.07; Ta -0.18 3.58 2.81; Ta -1.90 6.53 3.11; Ta 3.96 6.44 1.60; Ta 5.88 8.29 1.62"}}, {"copies": 27, "per_nm²": 17.7, "mean_of_all_copies_eV": {"rev-vdW-DF2": 0.37, "r²SCAN+rVV10": 0.37, "optB88-vdW": 0.37, "RPBE": 0.34}, "in_rev-vdW-DF2": {"copies_by_their_bonds": {"Ta to 1 Si": 9, "Ta to 3 Si and 1 Ta": 4, "Ta to 3 Si and 2 Ta": 3, "Ta to 2 Si and 1 Ta": 3, "Ta to 4 Si and 3 Ta": 3, "Ta to 5 Si and 2 Ta": 3, "Ta to 2 Si": 2}, "bonds_to_the_slab_Å": {"Ta–Si": "2.46 to 3.27", "Ta–Ta": "2.72 to 3.38"}, "to_the_nearest_other_copy_Å": "2.54 to 2.84", "contacts_of_bonding_length_between_copies": {"Ta–Ta": 88}, "mean_bader_charge_e": 0.24, "work_function_eV": 4.36, "largest_move_of_a_slab_atom_Å": 1.69, "the_last_copy_is_bonded": "Ta to 1 Si", "the_last_copy's_wavenumbers_cm-1": "104 115 130", "structure_Å": "Ta 5.12 4.46 1.20; Ta 6.34 2.65 3.27; Ta 9.00 3.36 3.11; Ta 9.62 6.14 3.30; Ta 3.33 6.84 2.49; Ta 3.80 2.19 2.67; Ta 11.50 4.12 2.27; Ta -3.91 9.08 2.62; Ta 5.56 1.38 0.67; Ta 10.40 1.85 0.97; Ta 8.27 0.61 2.30; Ta 2.34 4.62 1.64; Ta -2.12 8.35 0.62; Ta 2.58 9.10 0.91; Ta -0.68 5.43 0.93; Ta 0.52 7.62 2.30; Ta 1.17 10.51 3.09; Ta 0.58 2.79 1.57; Ta 13.35 0.62 1.51; Ta -1.38 9.58 3.31; Ta 2.13 0.51 1.25; Ta 8.85 4.89 0.66; Ta 5.49 7.88 1.51; Ta 7.09 5.69 2.63; Ta 8.34 8.01 1.24; Ta 6.60 10.08 2.43; Ta -2.00 6.83 3.12"}}], "denser_layers": "With 28 copies PET-MAD's relaxations left no such layer: a copy rose out of contact with the slab (22 starts); one of the slab's atoms left its site (10 starts). DFT didn't try that count. So the last row is where the search ended, and a real layer may saturate before or after it.", "lower_structures": ["In rev-vdW-DF2, with 12 in the cell, a start in which one of the slab's atoms left its site ended 0.29 eV a cell lower, so that layer is at best metastable."], "whether_the_methods_agree_on_further_copies": {"margin_eV": 0.05, "on_each_member's_sign": {"agree": 2, "disagree": 0}, "on_each_pair's_order": {"agree": 1, "disagree": 0}}, "doubts": ["Some of these results are doubtful; see the notes after them."], "notes_on_the_results": {"doubts": ["The layer of 18 has no energy. In DFT one of the slab's atoms left its site.", "With 6, 9, 15, 24, 26, 27 in the cell, atoms of the slab move by up to 1.8 Å, which the listed structures don't show. So those energies include a lifting of atoms or a rebuilding of the face, which wasn't searched for itself. They can lie several eV a cell above the lowest, so no further copy's energy is listed between such a row and the next."]}, "run_times": ["a search for a fragment's layers with the learned potential PET-MAD (117 atoms): 2,686 s on 16 vCPUs (AMD EPYC).", "anneals by molecular dynamics, and relaxations with a learned potential, and not DFT, 10 runs (88 to 114 atoms): 73 to 171 s each on one shared H100.", "relaxations with a learned potential, and not DFT, 10 runs (88 to 114 atoms): 1 to 3 s each on one shared H100.", "rev-vdW-DF2 relaxation of a slab in our DFT code, 42 runs (87 to 114 atoms): 36 to 720 s each on 16 vCPUs (AMD EPYC).", "rev-vdW-DF2 single point on a slab in our DFT code, with a search for lower electronic states, 11 runs (87 to 114 atoms): 24 to 757 s each on 16 vCPUs (AMD EPYC).", "r²SCAN+rVV10 single point on a slab in our DFT code, with a search for lower electronic states, 10 runs (87 to 114 atoms): 135 to 368 s each on 16 vCPUs (AMD EPYC).", "optB88-vdW single point on a slab in our DFT code, with a search for lower electronic states, 10 runs (87 to 114 atoms): 43 to 132 s each on 16 vCPUs (AMD EPYC).", "RPBE single point on a slab in our DFT code, with a search for lower electronic states, 10 runs (87 to 114 atoms): 42 to 88 s each on 16 vCPUs (AMD EPYC).", "rev-vdW-DF2 force constants of an adsorbate by finite differences in our DFT code, 9 runs (88 to 114 atoms): 97 to 215 s each on 16 vCPUs (AMD EPYC)."]}